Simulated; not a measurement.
{"material": "amorphous La₀.₈Al₀.₂O₁.₅ on 4H-SiC", "family": "amorphous insulators on GaN and silicon carbide", "design": {"channel": "4H-SiC", "host": "La", "guest": "Al", "share": 0.2, "nitrogen": 0}, "what": "one cell of amorphous La₀.₈Al₀.₂O₁.₅", "formula": "Al8La32O60", "method": "Quenched from the melt with the learned potential PET-MAD, which also gave the vibrations, and relaxed with its cell in r²SCAN (our DFT code). The gap with vibrations is from one snapshot, so its difference from the gap at rest is noisy. A gap is at Γ. It passes over one filled level for every 20 anions, and up to as many empty ones that are spread over fewer than ten atoms. The optical permittivity is from r²SCAN in VASP.", "check_against_measurements": {"summary": "Barriers for holes were compared with 18 photoemission values from three groups, mostly of simple oxides on GaN. A change of insulator within one group's values was 0.63 eV off, against 1.03 eV for predicting no change, but among the metal oxides alone it was hardly better than predicting no change. Barriers for electrons failed the same check (1.6 eV off, no better than no change), and oxynitrides, the interface's own dipole and the other properties are unchecked.", "properties": {"barrier for holes": {"bar": "missed, with an error in a change of 0.63 eV, where 0.5 was allowed and predicting no change gives 1.03", "least_change_taken_as_resolved": "0.65 eV"}}, "failed": {"barrier for electrons": "an error in a change of 1.63 eV, against a bar of 0.50 and 1.60 for predicting no change"}}, "known_limit": "Against 12 measured cases on GaN and SiC, ten of this method's conduction edges were within about 0.8 eV, as often high as low. MgO's was about 3 eV too low, and that of an oxide of Al and Ti 1.5 eV too high. So a change in the barrier for electrons between insulators was no better than predicting none.", "caveats": ["By our own rule, a cell is partly crystallised if its cations' strongest Bragg peak is over half a perfect crystal's. Glassy ones have 0.15 to 0.4 of it, and some lie between.", "The hybrid's gaps of these glasses can miss those of real films by about 2 eV either way. Silica's is 9.9 eV against a measured 8.9 (Afanas'ev and Stesmans, 2000), and MgO's barriers on GaN are 2.3 eV for holes and 0.1 for electrons, against a measured 1.2 and 2.8 (Supardan and colleagues, 2019)."], "quench_ps": 14.1, "partly_crystallised": false, "density_g_cm3": 5.525, "optical_permittivity_zz": 3.901, "gap_ev": {"r2scan": 3.725, "hse06": 4.73, "dielectric_dependent_pbe0": 5.522, "dielectric_dependent_pbe0_with_vibrations": 5.237}, "cations": {"Al": {"anions_around": 4.0, "median_bond_angstrom": 1.772}, "La": {"anions_around": 6.469, "median_bond_angstrom": 2.479}}, "largest_force_left_ev_angstrom": 0.049, "structure_from_learned_potential": {"lattice_angstrom": [[11.835, 0.0, 0.0], [0.0, 11.835, 0.0], [0.0, 0.0, 11.835]], "sites_fractional": [["O", 0.3009, 0.7073, 0.8865], ["La", 0.063, 0.9381, 0.5591], ["La", 0.5072, 0.0139, 0.815], ["O", 0.7676, 0.2016, 0.1172], ["Al", 0.5447, 0.0272, 0.3726], ["O", 0.1147, 0.3034, 0.393], ["La", 0.9957, 0.827, 0.1066], ["Al", 0.3854, 0.4906, 0.2212], ["O", 0.4341, 0.8439, 0.7095], ["La", 0.5417, 0.7684, 0.2681], ["La", 0.5708, 0.2287, 0.587], ["O", 0.7277, 0.8437, 0.7428], ["O", 0.8668, 0.9126, 0.5415], ["O", 0.188, 0.0985, 0.5227], ["O", 0.1654, 0.159, 0.8415], ["La", 0.8611, 0.6321, 0.3089], ["O", 0.9188, 0.2564, 0.6867], ["O", 0.5882, 0.4299, 0.6279], ["La", 0.1633, 0.7, 0.3192], ["O", 0.5093, 0.1882, 0.0568], ["O", 0.9118, 0.4384, 0.2846], ["La", 0.8523, 0.7052, 0.6657], ["O", 0.3255, 0.5742, 0.6016], ["O", 0.1117, 0.9174, 0.929], ["O", 0.583, 0.4269, 0.8659], ["O", 0.7719, 0.6553, 0.4978], ["O", 0.0069, 0.9796, 0.7539], ["O", 0.2739, 0.1632, 0.3009], ["O", 0.4959, 0.8371, 0.9277], ["La", 0.1268, 0.5737, 0.6763], ["La", 0.2843, 0.9606, 0.3269], ["La", 0.3302, 0.2275, 0.9611], ["O", 0.6303, 0.0484, 0.6431], ["O", 0.977, 0.7924, 0.3068], ["O", 0.4259, 0.1986, 0.7767], ["O", 0.0991, 0.5537, 0.4624], ["La", 0.2327, 0.5424, 0.9846], ["O", 0.85, 0.387, 0.9108], ["La", 0.7507, 0.31, 0.2974], ["La", 0.6483, 0.0335, 0.1198], ["O", 0.6663, 0.5972, 0.2701], ["O", 0.2804, 0.3947, 0.8638], ["O", 0.1466, 0.3737, 0.6379], ["La", 0.615, 0.5345, 0.4658], ["Al", 0.0286, 0.8435, 0.823], ["O", 0.6681, 0.9437, 0.3597], ["La", 0.968, 0.3731, 0.5153], ["La", 0.2537, 0.2092, 0.6667], ["Al", 0.4335, 0.749, 0.8253], ["O", 0.7559, 0.5989, 0.8113], ["La", 0.9025, 0.57, 0.9739], ["La", 0.9504, 0.1581, 0.1217], ["O", 0.0725, 0.04, 0.3461], ["La", 0.0955, 0.4154, 0.2153], ["O", 0.9513, 0.125, 0.9226], ["O", 0.3881, 0.3133, 0.5717], ["La", 0.6659, 0.2871, 0.9719], ["La", 0.3047, 0.8719, 0.013], ["O", 0.3509, 0.033, 0.944], ["O", 0.9254, 0.7738, 0.9019], ["O", 0.2569, 0.5303, 0.2822], ["O", 0.8753, 0.9761, 0.144], ["La", 0.6518, 0.874, 0.5608], ["La", 0.4282, 0.4481, 0.7364], ["O", 0.4719, 0.014, 0.2415], ["O", 0.6399, 0.8476, 0.1201], ["Al", 0.151, 0.16, 0.389], ["O", 0.1912, 0.8592, 0.1734], ["La", 0.2736, 0.4352, 0.4639], ["Al", 0.6101, 0.5412, 0.1405], ["La", 0.7705, 0.4035, 0.7181], ["Al", 0.6252, 0.5658, 0.876], ["La", 0.3717, 0.7675, 0.5397], ["La", 0.8725, 0.9785, 0.3483], ["O", 0.7597, 0.3708, 0.4893], ["O", 0.9369, 0.5163, 0.6562], ["O", 0.0865, 0.5949, 0.1181], ["O", 0.3564, 0.7702, 0.3247], ["La", 0.0303, 0.323, 0.8478], ["O", 0.5454, 0.7182, 0.4696], ["O", 0.6899, 0.2309, 0.7665], ["La", 0.708, 0.8065, 0.943], ["O", 0.6807, 0.0179, 0.9224], ["O", 0.0559, 0.7663, 0.6993], ["O", 0.8591, 0.6892, 0.1202], ["O", 0.3356, 0.3853, 0.1242], ["Al", 0.0689, 0.0529, 0.8701], ["O", 0.5796, 0.1735, 0.381], ["O", 0.0761, 0.3126, 0.0541], ["O", 0.0748, 0.5284, 0.872], ["O", 0.1952, 0.8328, 0.473], ["La", 0.444, 0.241, 0.2376], ["O", 0.5142, 0.6296, 0.8022], ["O", 0.6287, 0.3952, 0.146], ["La", 0.8071, 0.0787, 0.7565], ["O", 0.6604, 0.603, 0.0142], ["O", 0.468, 0.5931, 0.155], ["O", 0.457, 0.9582, 0.4695], ["O", 0.8773, 0.1724, 0.3191], ["O", 0.4523, 0.426, 0.3398]]}, "structure_after_r2scan": {"lattice_angstrom": [[11.997, -0.388, 0.227], [-0.388, 11.926, 0.146], [0.227, 0.146, 11.826]], "sites_fractional": [["O", 0.3045, 0.6984, 0.8707], ["La", 0.0648, 0.9356, 0.5521], ["La", 0.5104, 0.0293, 0.8225], ["O", 0.7582, 0.1974, 0.1218], ["Al", 0.5458, 0.0315, 0.3738], ["O", 0.122, 0.2992, 0.3958], ["La", 0.9918, 0.8236, 0.1084], ["Al", 0.3854, 0.4849, 0.2147], ["O", 0.4569, 0.8418, 0.7031], ["La", 0.542, 0.7627, 0.2655], ["La", 0.5707, 0.237, 0.5913], ["O", 0.728, 0.8396, 0.7351], ["O", 0.8688, 0.8972, 0.5334], ["O", 0.1872, 0.1056, 0.533], ["O", 0.1639, 0.1638, 0.8452], ["La", 0.8635, 0.6216, 0.3175], ["O", 0.9151, 0.2599, 0.6903], ["O", 0.5935, 0.4406, 0.6356], ["La", 0.1685, 0.6942, 0.3102], ["O", 0.5118, 0.1858, 0.0462], ["O", 0.9161, 0.4314, 0.3099], ["La", 0.8457, 0.7063, 0.6549], ["O", 0.3273, 0.5811, 0.5991], ["O", 0.0992, 0.92, 0.9214], ["O", 0.5656, 0.4252, 0.8752], ["O", 0.7654, 0.6328, 0.4998], ["O", 0.0002, 0.9837, 0.7485], ["O", 0.2803, 0.1598, 0.3048], ["O", 0.482, 0.849, 0.9298], ["La", 0.1239, 0.5837, 0.6694], ["La", 0.287, 0.9604, 0.3167], ["La", 0.3364, 0.2323, 0.957], ["O", 0.6311, 0.0556, 0.644], ["O", 0.9783, 0.7856, 0.3061], ["O", 0.4248, 0.197, 0.7677], ["O", 0.1071, 0.5525, 0.4597], ["La", 0.2287, 0.5371, 0.979], ["O", 0.8522, 0.3877, 0.9105], ["La", 0.7552, 0.294, 0.3127], ["La", 0.6429, 0.0296, 0.1134], ["O", 0.6684, 0.5987, 0.2761], ["O", 0.2803, 0.3925, 0.8569], ["O", 0.1415, 0.3792, 0.6422], ["La", 0.5975, 0.5377, 0.4654], ["Al", 0.0126, 0.8486, 0.8186], ["O", 0.667, 0.9551, 0.3596], ["La", 0.9744, 0.3698, 0.5183], ["La", 0.2549, 0.2187, 0.6699], ["Al", 0.4415, 0.7532, 0.8254], ["O", 0.7555, 0.5908, 0.8079], ["La", 0.8976, 0.5735, 0.9629], ["La", 0.9411, 0.162, 0.1112], ["O", 0.0748, 0.0356, 0.3623], ["La", 0.0911, 0.4138, 0.22], ["O", 0.9477, 0.1268, 0.9147], ["O", 0.3916, 0.336, 0.5766], ["La", 0.668, 0.3024, 0.9818], ["La", 0.2857, 0.8692, 0.9933], ["O", 0.3433, 0.0369, 0.9428], ["O", 0.9089, 0.7774, 0.9041], ["O", 0.2592, 0.5251, 0.2737], ["O", 0.8883, 0.9737, 0.1456], ["La", 0.6419, 0.8822, 0.5692], ["La", 0.4285, 0.4662, 0.7349], ["O", 0.4779, 0.0211, 0.2426], ["O", 0.6464, 0.8425, 0.1156], ["Al", 0.1578, 0.1581, 0.3948], ["O", 0.1934, 0.8618, 0.1679], ["La", 0.2743, 0.4396, 0.4633], ["Al", 0.6175, 0.5351, 0.1518], ["La", 0.7699, 0.4052, 0.7158], ["Al", 0.6268, 0.559, 0.8837], ["La", 0.3691, 0.7769, 0.5367], ["La", 0.874, 0.973, 0.3457], ["O", 0.7497, 0.3349, 0.5073], ["O", 0.938, 0.5186, 0.649], ["O", 0.1046, 0.596, 0.1215], ["O", 0.357, 0.7702, 0.3194], ["La", 0.0324, 0.3272, 0.844], ["O", 0.542, 0.7198, 0.4693], ["O", 0.6835, 0.2307, 0.7818], ["La", 0.695, 0.805, 0.9293], ["O", 0.684, 0.009, 0.9175], ["O", 0.0453, 0.7686, 0.7007], ["O", 0.8747, 0.6655, 0.1276], ["O", 0.3446, 0.3786, 0.1187], ["Al", 0.0617, 0.0555, 0.8638], ["O", 0.5762, 0.1787, 0.3861], ["O", 0.0727, 0.3223, 0.0549], ["O", 0.0758, 0.5299, 0.867], ["O", 0.1964, 0.8316, 0.4697], ["La", 0.4532, 0.2443, 0.2352], ["O", 0.5312, 0.6448, 0.8257], ["O", 0.6282, 0.3889, 0.1675], ["La", 0.8072, 0.0917, 0.7578], ["O", 0.6765, 0.5841, 0.0187], ["O", 0.4809, 0.5889, 0.1567], ["O", 0.4525, 0.9586, 0.4697], ["O", 0.8866, 0.1688, 0.3103], ["O", 0.4438, 0.4243, 0.3363]]}, "run_times": ["r²SCAN and HSE06 on the channel's crystal in our DFT code (8 atoms): 8 s on 16 vCPUs (Intel Xeon).", "melt, quench and vibrations of the glass with PET-MAD, 6 runs (100 atoms): 1,351 to 2,062 s each on 4 vCPUs (AMD EPYC).", "r²SCAN relaxation of the glass in our DFT code, 6 runs (100 atoms): 191 to 629 s each on 16 vCPUs (AMD EPYC, Intel Xeon).", "levels of the glass in our DFT code, once with HSE06 and twice with dielectric-dependent PBE0, 6 runs (100 atoms): 270 to 634 s each on 16 vCPUs (AMD EPYC, Intel Xeon).", "melt and quench of the insulator on the channel with PET-MAD, 10 runs (270 atoms): 834 to 1,866 s each on 16 vCPUs (AMD EPYC, Intel Xeon).", "r²SCAN relaxation of the stack in our DFT code, 10 runs (366 atoms): 255 to 472 s each on 16 vCPUs (AMD EPYC, Intel Xeon)."]}